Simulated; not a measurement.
{"formula": "Er10Mn13C18", "space_group": "I-43m", "property": "orbital make-up of the electronic states", "method": {"name": "r²SCAN, with Löwdin's projections of the states", "program": "our DFT code", "known_error": "In our tests on 61 crystals, our DFT code and VASP agreed within 0.05 eV on a centre and 1 point on a share nine times in ten, but another choice of orbitals often changes a share by 10 to 60% of itself, and typically moves a centre by 0.1 eV, or by 0.3 for an early metal's d and 0.7 for a metal's p."}, "notes": ["Our DFT code projects the states on free atoms' orbitals, made orthogonal by Löwdin's method, and our own script averages over energy, so counts and shares are approximate.", "A shell's centre is the mean energy of the middle 80% of its filled states, over all its element's atoms, and its marks are the means around their 10% and 90% points. Its count includes its share of the bonds, so a formally empty shell has one too.", "Energies are from the Fermi level, and states are counted down to −12 eV, or −17 for Er 5d and C 2p. A shell may have gaps between its marks, so its centre is a mean and needn't be a level. Weight in a distant band can pull a mark far out, and the centre too.", "Densities of states are of both spins, and are converged to about 5%, except beside narrow peaks and in dips. Those at the Fermi level are averaged over about 0.1 eV, so beside a steep edge they take in its tail.", "The rest of the states lies in shells that aren't named, such as most elements' outer s, or in no orbital, as between the atoms. Most metals' empty p shells aren't projected on, so their neighbours' counts and shares take in part of that weight.", "The d shell of Er is wide enough to take in part of the neighbours' states, so its weight in the filled states and at the Fermi level can be too high.", "The remaining notes are on the crystal's structure and ground state.", "Er is calculated as trivalent, with its 4f electrons held in the core, so their moment and levels are left out. Its PAW file is pslibrary's, regenerated with an added f projector that was set by agreement with VASP.", "r²SCAN can give a metal moments that are too large, or that the real one lacks, and can choose the wrong order."], "caution": "The crystal's structure or ground state is in some doubt; see the notes after the results.", "structure": {"cell": {"a": 10.07}, "sites": [["Er", "8c", 0.2053, 0.2053, 0.2053], ["Er", "12d", 0.25, 0.5, 0], ["Mn", "2a", 0, 0, 0], ["Mn", "24g", 0.0786, 0.0786, 0.7368], ["C", "12e", 0.4312, 0, 0], ["C", "24g", 0.2412, 0.2412, 0.4616]], "relaxed_in": "r²SCAN", "starting_structure": "a calculated one from the Materials Project"}, "values": {"filled_shells": {"Er 5d": {"electrons_per_atom": 2.1, "centre_eV": null, "lower_mark_eV": null, "upper_mark_eV": -0.8}, "Mn 3d": {"electrons_per_atom": 5.7, "centre_eV": -2.9, "lower_mark_eV": -5.3, "upper_mark_eV": -0.9}, "C 2p": {"electrons_per_atom": 3.3, "centre_eV": -3.99, "lower_mark_eV": -6.8, "upper_mark_eV": -1.6}}, "states_at_the_fermi_level_per_eV_per_atom": 0.14, "mean_states_per_eV_per_atom_in_ranges_from_the_fermi_level": {"−1.5 to 0 eV": 0.42, "−0.3 to 0 eV": 0.24, "0 to 0.3 eV": 0.3, "0 to 1.5 eV": 0.52}, "shares_at_the_fermi_level_percent": {"Mn 3d": 58, "Er 5d": 18, "C 2p": 17, "the rest": 7}, "states_at_the_fermi_level_per_eV_per_atom_of_its_element": {"Er 5d": 0.1, "Mn 3d": 0.26, "C 2p": 0.055}}, "ground_state": {"method": "r²SCAN", "program": "our DFT code", "energy_above_hull_meV_per_atom": 0, "magnetic_order_without_4f_moments": "ferrimagnetic", "kind_of_order_is_decided_in_this_method": false}, "notes_on_the_results": {"notes": ["Part of Er 5d lies far down, among the s bands, which pull its lower mark down to −10.8 eV, and can pull its centre too, which comes out at −3.93 eV, so neither is given as a value.", "Within 1.5 eV of the Fermi level the density of states, per eV and atom and averaged over about 0.1 eV, is highest (0.73) at +1.10 eV. Within 1.5 eV of the Fermi level it is lowest (0.14) at the Fermi level.", "The remaining notes are on the crystal's structure and ground state.", "The magnetic order is undecided, since the lowest states are too close to rank with confidence.", "A non-collinear magnetic order, of which none was calculated, is likely to be lower.", "In its magnetic order, a distortion shifts atoms by up to 0.07 Å, which is averaged out in the structure that is given."]}, "run_times": {"this_property": ["Our DFT code, r²SCAN single point with density of states (41 atoms, 5×5×5 k-mesh, 9×9×9 k-mesh for the density of states, spin-polarised): 50 min on 16 vCPUs (Intel Xeon)."]}}